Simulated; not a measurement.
{"formula": "NiCd", "space_group": "Fd-3m", "property": "magnetic ground state among collinear orders", "method": {"name": "r²SCAN", "program": "dft", "known_error": "On metals of V to Ni other than oxides and halides in our tests, it told rightly whether a magnet has a net moment or is an antiferromagnet in 82 of 96, made strong magnets' net moments 14% too large on average, and gave moments to 13 of 22 that have no magnetic order. Its competing phases and elements may have used any of our builds. Put on one zero, their energies agreed within 0.13 meV per atom in nine of ten, but about one magnetic run in fifty ended in another state."}, "notes": ["The moments are spins alone, and a site's is that within a sphere whose radius is about 0.4 of its atom's shortest bond.", "A label such as Ni1 counts that element's sites, in the structure's order.", "Moments that are too large can reverse the polarisation's sign, as they do in iron.", "In our tests r²SCAN made most magnetic metals' net moments too large, a few by over half. A weak moment can be several times too large, and even a large one may not be real."], "caution": "Some of these results are doubtful; see the notes after them.", "values": {"magnetic_order": "ferromagnetic", "kind_of_order_is_decided_in_this_method": true, "net_moment_μB_per_formula_unit": 0.47, "magnetisation_T": 0.18, "site_moments_μB": {"Ni1": 0.64, "Ni2": 0.48}, "spin_polarisation_at_fermi_level_percent": -23, "list_of_orders": [{"order": "parallel spins", "energy_meV_per_magnetic_atom": 0}, {"order": "spins opposed in 2/3 of the Ni1–Ni1 pairs at 4.01 Å and 1/3 at 6.95 Å (0.3 μB on only 1/3 of the Ni)", "energy_meV_per_magnetic_atom": 18.9}, {"order": "spins opposed in 2/3 of the Ni1–Ni1 pairs at 4.01 Å and 2/3 at 6.95 Å (0.3 μB on only 1/3 of the Ni)", "energy_meV_per_magnetic_atom": 22}, {"order": "no moments", "energy_meV_per_magnetic_atom": 22}]}, "structure": {"origin_choice": 2, "cell": {"a": 11.349}, "sites": [["Ni", "16c", 0, 0, 0], ["Ni", "32e", 0.202, 0.202, 0.202], ["Cd", "48f", 0.4268, 0.125, 0.125]], "relaxed_in": "r²SCAN", "starting_structure": "a measured one from the Crystallography Open Database"}, "ground_state": {"method": "r²SCAN", "program": "dft", "energy_above_hull_meV_per_atom": 15}, "notes_on_the_results": {"notes": ["By their coarse meshes of k-points, the list's energies can be several meV off.", "The polarisation is averaged over about 0.1 eV, and is negative since it favours the minority spin.", "Learned potentials relaxed some other structures of this formula and put them higher, and DFT didn't calculate them, so one may still be lower.", "This is the lowest state found from 11 collinear starts. The list's distances and energies, per Ni, are from rougher runs with fewer k-points, on the structure relaxed from parallel spins. With the two compared states relaxed and with the full k-points, the best other state lies 13.5 meV per Ni higher."]}}